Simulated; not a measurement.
{"formula": "SrPdTeO6", "space_group": "P312", "property": "shifts of the vibrations at Γ with pressure", "method": {"name": "harmonic modes at Γ, from force constants by perturbation theory in r²SCAN, in cells with 2% less and more volume, with the shape and atoms relaxed", "program": "The DFT code, with our own scripts for the modes and their slopes", "known_error": "In our tests on 14 insulators without moments, half of 62 measured slopes, all under 10 cm⁻¹ per GPa, were met within 0.4, and nine in ten within 1.1."}, "notes": ["A Grüneisen parameter is −d ln ν/d ln V, and a slope is that times the frequency over the bulk modulus, both at zero pressure and 0 K.", "In our tests, two codes' Grüneisen parameters differed by up to 0.15 for lines above 170 cm⁻¹, and mostly by up to 0.4 for those from 90 to 150, and none under 90 was compared. For a line near 90 cm⁻¹ that pressure softens fast, they were −5.9 and −4.4.", "Polar modes are taken at their transverse frequencies.", "The values leave out spin–orbit coupling.", "The remaining notes are on the crystal's structure and ground state.", "In our tests on compounds of Rh, Ir, Pd, Pt or Au with oxygen or a halogen, the gap in r²SCAN was typically 30 to 50% narrower than HSE06's, which may itself be too wide."], "structure": {"cell": {"a": 5.193, "c": 5.425}, "sites": [["Sr", "1a", 0, 0, 0], ["Pd", "1d", "1/3", "2/3", 0.5], ["Te", "1f", "2/3", "1/3", 0.5], ["O", "6l", 0.3756, 0.0094, 0.7004]], "relaxed_in": "r²SCAN", "starting_structure": "a calculated one, made by putting other elements into a structure from the Materials Project or the Crystallography Open Database and relaxing it with the learned potential PET-OMat"}, "values": {"highest_mode_slope_cm-1_per_GPa": 5.2, "highest_mode_gruneisen_parameter": 0.76, "least_gruneisen_parameter_of_modes_from_50_cm-1": -0.04, "modes": [{"frequency_cm-1": 127, "symmetry": "E", "allowed_in": "Raman and infrared", "gruneisen_parameter": 3.1, "slope_cm-1_per_GPa": 4.0, "kinetic_energy_and_motion": "Sr 78%"}, {"frequency_cm-1": 142, "symmetry": "A2", "allowed_in": "infrared", "gruneisen_parameter": 0.8, "slope_cm-1_per_GPa": 1.2, "kinetic_energy_and_motion": "Sr 62%, O 27%"}, {"frequency_cm-1": 201, "symmetry": "A2", "allowed_in": "infrared", "gruneisen_parameter": 0.08, "slope_cm-1_per_GPa": 0.2, "kinetic_energy_and_motion": "Te 52%, Pd 37%"}, {"frequency_cm-1": 225, "symmetry": "E", "allowed_in": "Raman and infrared", "gruneisen_parameter": -0.04, "slope_cm-1_per_GPa": -0.1, "kinetic_energy_and_motion": "O 97%"}, {"frequency_cm-1": 255, "symmetry": "A2", "allowed_in": "infrared", "gruneisen_parameter": 1.22, "slope_cm-1_per_GPa": 3.2, "kinetic_energy_and_motion": "O 76%"}, {"frequency_cm-1": 316, "symmetry": "E", "allowed_in": "Raman and infrared", "gruneisen_parameter": 0.14, "slope_cm-1_per_GPa": 0.4, "kinetic_energy_and_motion": "O 53%, Te 39%"}, {"frequency_cm-1": 324, "symmetry": "A1", "allowed_in": "Raman", "gruneisen_parameter": 0.24, "slope_cm-1_per_GPa": 0.8, "kinetic_energy_and_motion": "O 100%"}, {"frequency_cm-1": 329, "symmetry": "E", "allowed_in": "Raman and infrared", "gruneisen_parameter": 0.35, "slope_cm-1_per_GPa": 1.2, "kinetic_energy_and_motion": "O 49%, Pd 39%"}, {"frequency_cm-1": 501, "symmetry": "E", "allowed_in": "Raman and infrared", "gruneisen_parameter": 0.95, "slope_cm-1_per_GPa": 4.9, "kinetic_energy_and_motion": "O 83%, Pd 16%; stretches Pd–O"}, {"frequency_cm-1": 557, "symmetry": "E", "allowed_in": "Raman and infrared", "gruneisen_parameter": 0.91, "slope_cm-1_per_GPa": 5.2, "kinetic_energy_and_motion": "O 99%; stretches Pd–O"}, {"frequency_cm-1": 565, "symmetry": "A2", "allowed_in": "infrared", "gruneisen_parameter": 0.82, "slope_cm-1_per_GPa": 4.8, "kinetic_energy_and_motion": "O 92%; stretches Pd–O and Te–O"}, {"frequency_cm-1": 585, "symmetry": "E", "allowed_in": "Raman and infrared", "gruneisen_parameter": 0.85, "slope_cm-1_per_GPa": 5.1, "kinetic_energy_and_motion": "O 96%; stretches Te–O"}, {"frequency_cm-1": 587, "symmetry": "A1", "allowed_in": "Raman", "gruneisen_parameter": 0.79, "slope_cm-1_per_GPa": 4.8, "kinetic_energy_and_motion": "O 100%; stretches Pd–O"}, {"frequency_cm-1": 623, "symmetry": "A2", "allowed_in": "infrared", "gruneisen_parameter": 0.78, "slope_cm-1_per_GPa": 5.0, "kinetic_energy_and_motion": "O 76%; stretches Te–O and Pd–O"}, {"frequency_cm-1": 672, "symmetry": "E", "allowed_in": "Raman and infrared", "gruneisen_parameter": 0.81, "slope_cm-1_per_GPa": 5.6, "kinetic_energy_and_motion": "O 94%; stretches Te–O"}, {"frequency_cm-1": 677, "symmetry": "A1", "allowed_in": "Raman", "gruneisen_parameter": 0.76, "slope_cm-1_per_GPa": 5.2, "kinetic_energy_and_motion": "O 100%; stretches Te–O"}], "bulk_modulus_GPa": 98, "percent_change_of_axes_for_1_percent_of_volume": {"a": 0.18, "c": 0.64}}, "ground_state": {"method": "r²SCAN", "program": "dft", "energy_above_hull_meV_per_atom": 0, "magnetic_order": "none"}, "notes_on_the_results": {"notes": ["A separate calculation of its harmonic spectrum, by frozen waves, found no imaginary mode at its own wavevectors."]}, "run_times": {"this_property": ["r²SCAN relaxation in a fixed cell, 5 runs (9 atoms, 7×7×7 k-mesh): from 5 s (1 step) to 12 s (4 steps) on 16 vCPUs (AMD EPYC), summing to 43 s.", "r²SCAN DFPT Γ-point phonons with their ground state, 3 runs (9 atoms, 150 k-points): 20 to 29 s each on 16 vCPUs (Intel Xeon), summing to 78 s.", "Together these used 32 vCPU-minutes."]}}